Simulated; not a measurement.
{"material": "RhSn₂ on BAs(110)", "family": "metallic compounds on III–V and II–VI semiconductors", "design": {"semiconductor": "BAs", "face": "(110)", "contact": "RhSn2"}, "name": "RhSn₂ on BAs(110)", "semiconductor": "BAs", "semiconductor_face": "(110)", "contact": "RhSn2", "contact_structure": "relaxed from COD 1523795", "contact_space_group": "I4/mcm", "spin": "none, so any magnetic order is left out", "terminating_element": null, "segregated_element": null, "method": "Periodic cells of alternating semiconductor and contact, each with two interfaces and its own orientation of the contact, which takes the strain. The learned potential PET-MAD chose each cell's endings and arrangement. Our DFT code then relaxed all but the semiconductor's middle in r²SCAN (PAW, 480 eV). A barrier joins r²SCAN's Fermi level to the bulk's HSE06 band edges through the electrostatic potential in that middle, with spin–orbit coupling in the valence edge. It and the interface energy are means of the cell's two interfaces. The interface energy is against the bulk semiconductor and the strained contact, whose strain energy is the learned potential's, at the chemical potentials given, which are in the middle of any range that is left free, and against the pure element for any added atoms. That with no reservoir has each cell at the potentials that favour it least, of those that the two crystals allow. A relaxation has settled once its forces are under 0.12 eV/Å and the next step promises under 0.03 eV, or once they are under 0.35 eV/Å and two steps have gained under 0.03 eV.", "check_against_measurements": {"summary": "This method failed its comparison with measurements on such contacts. Against 47 published barriers of cleanly laid contacts on III–V crystals, nearly all pure metals and two on an antimony-covered face, it was 0.30 eV off (root mean square), and 0.19 eV too low on average. The difference between two contacts on one crystal was 0.22 eV off, which is worse than the 0.17 eV of predicting none, though the difference between two semiconductors under one metal did beat that. These compounds, the ordered alloys and interface energies are unchecked. So these values are this method's, and aren't known to be a real contact's.", "properties": {}}, "notes": ["with one cell, the barrier is that of the arrangement found, and another search could give a different one", "arsenic's chemical potential is against its layers as r²SCAN relaxed them, which lie much further apart than in grey arsenic", "every interface is clean and at 0 K; the search lets the outer 3 to 4 Å of each crystal mix, which for a reactive metal can take up most or all of the contact, as that may be only 11 Å thick", "the search is short and can miss the lowest arrangement, and the barriers have no image lowering or band bending", "the k-mesh is shifted to leave out the zone's centre, so states at a band's very edge aren't sampled; a negative barrier means that the Fermi level lies in the band, and its size is rough", "VASP supplied the band edges' small steps from the k-mesh to the true extrema, and the spin–orbit shift"], "caution": "Some of these results are doubtful; see the notes after them.", "electron_barrier_eV": 1.51, "hole_barrier_eV": 0.25, "hse06_band_gap_eV": 1.76, "interface_energy_J_per_m2": 1.27, "interface_energy_with_no_reservoir_J_per_m2": 1.43, "values_are": "means over the cells", "cells_without_a_result": 0, "barrier_standard_error_eV": 0.14, "barrier_standard_error_is": "from the 0.14 eV by which such a contact's cells usually scatter", "chemical_potentials_against_the_elements_eV": {"B": -0.1, "As": -0.1, "Rh": -0.66, "Sn": -0.33}, "cells": [{"contact_face": "(301)", "contact_strains_percent": [5.2, 4.5], "area_angstrom2": 64.8, "formula": "As49B46Rh14Sn25", "electron_barrier_eV": 1.51, "hole_barrier_eV": 0.25, "interface_energy_J_per_m2": 1.27, "rough_electron_barriers_at_the_semiconductors_upper_and_lower_faces_from_the_field_in_its_middle_eV": [1.4, 1.62], "k_mesh": [4, 4, 1], "largest_force_eV_per_angstrom": 0.044, "relaxation_settled": true, "thickest_mixed_layer_angstrom": 0.4, "contact_atoms": 39, "contact_atoms_over_3.6_angstrom_from_the_semiconductors": 22, "structure_from_the_learned_potential": {"lattice_angstrom": [[-6.769, 0.0, 0.0], [-3.384, -9.573, 0.0], [0.708, -2.549, 33.199]], "species": ["Rh", "Sn", "Sn", "Rh", "Sn", "Sn", "Rh", "Sn", "Rh", "As", "As", "B", "As", "As", "B", "As", "As", "B", "B", "As", "B", "As", "B", "B", "As", "B", "As", "B", "As", "B", "As", "B", "As", "B", "As", "B", "As", "B", "As", "B", "As", "B", "As", "B", "As", "B", "As", "B", "As", "B", "As", "B", "As", "B", "As", "B", "As", "B", "As", "B", "As", "B", "As", "B", "As", "B", "As", "B", "As", "B", "As", "B", "As", "B", "As", "B", "As", "B", "As", "As", "As", "B", "B", "B", "B", "As", "As", "B", "B", "As", "As", "As", "B", "As", "B", "B", "As", "B", "B", "As", "B", "As", "As", "Rh", "Sn", "As", "Sn", "Rh", "Rh", "Sn", "Sn", "Sn", "Sn", "Rh", "Sn", "Sn", "Rh", "Sn", "Sn", "Rh", "Sn", "Sn", "Rh", "Sn", "Sn", "Rh", "Sn", "Sn", "Rh", "Sn", "Sn", "Rh", "Sn", "Sn"], "cartesian_positions_angstrom": [[-7.008, -5.586, -12.042], [-1.951, -0.51, -11.676], [-2.44, -3.906, -11.554], [-7.362, -8.327, -11.136], [-4.836, -6.516, -10.449], [-6.574, -1.871, -9.955], [-3.584, -1.66, -9.908], [-7.764, -5.985, -9.529], [-3.247, -4.784, -9.1], [-1.899, -2.899, -8.597], [-8.415, -8.514, -8.526], [-3.375, -0.14, -8.428], [-5.074, -8.476, -8.484], [-4.97, -3.281, -8.487], [-6.76, -0.046, -8.46], [-3.367, -6.002, -6.896], [-6.769, -6.062, -6.858], [-5.062, -7.229, -6.812], [-8.46, -7.251, -6.77], [-6.753, -1.137, -6.693], [-5.06, -2.341, -6.677], [-3.39, -1.127, -6.63], [-1.702, -2.284, -6.666], [-6.772, -4.806, -5.135], [-8.468, -8.365, -5.051], [-3.381, -4.817, -5.131], [-5.071, -8.349, -5.067], [-3.385, 0.06, -4.996], [-5.075, -3.618, -5.081], [-6.767, 0.036, -5.023], [-1.692, -3.609, -5.102], [-5.077, -2.393, -3.384], [-6.769, -5.983, -3.384], [-1.692, -2.393, -3.384], [-3.384, -5.983, -3.384], [-5.077, -7.18, -3.384], [-3.384, -1.197, -3.384], [-8.461, -7.18, -3.384], [-6.769, -1.197, -3.384], [-3.384, 0.0, -1.692], [-5.077, -3.59, -1.692], [-6.769, 0.0, -1.692], [-1.692, -3.59, -1.692], [-3.384, -4.786, -1.692], [-5.077, -8.376, -1.692], [-6.769, -4.786, -1.692], [-8.461, -8.376, -1.692], [-5.077, -7.18, 0.0], [-3.384, -1.197, 0.0], [-8.461, -7.18, 0.0], [-6.769, -1.197, 0.0], [-1.692, -2.393, 0.0], [-3.384, -5.983, 0.0], [-5.077, -2.393, 0.0], [-6.769, -5.983, 0.0], [-3.384, -4.786, 1.692], [-5.077, -8.376, 1.692], [-6.769, -4.786, 1.692], [-8.461, -8.376, 1.692], [-6.769, 0.0, 1.692], [-1.692, -3.59, 1.692], [-3.384, 0.0, 1.692], [-5.077, -3.59, 1.692], [-1.692, -2.393, 3.384], [-3.384, -5.983, 3.384], [-5.077, -2.393, 3.384], [-6.769, -5.983, 3.384], [-8.461, -7.18, 3.384], [-6.769, -1.197, 3.384], [-5.077, -7.18, 3.384], [-3.384, -1.197, 3.384], [-6.771, 0.002, 5.07], [-1.693, -3.59, 5.079], [-3.388, -0.008, 5.084], [-5.078, -3.593, 5.082], [-6.77, -4.789, 5.088], [-8.458, -8.376, 5.078], [-3.384, -4.785, 5.057], [-5.082, -8.376, 5.075], [-3.376, -5.973, 6.737], [-6.779, -1.202, 6.752], [-5.072, -7.176, 6.763], [-1.697, -2.392, 6.772], [-8.452, -7.176, 6.769], [-5.098, -2.399, 6.779], [-3.398, -1.206, 6.786], [-6.767, -5.979, 6.798], [-10.128, -9.568, 8.398], [-3.391, -4.739, 8.38], [-5.074, -8.408, 8.439], [-8.47, -8.381, 8.458], [-1.69, -3.564, 8.486], [-3.376, -0.003, 8.477], [-5.097, -3.593, 8.499], [-6.812, -4.794, 8.525], [-5.164, -7.12, 9.993], [-3.458, -5.986, 9.975], [-1.596, -2.328, 10.156], [-4.976, -2.338, 10.155], [-6.658, -1.093, 10.185], [-8.651, -7.315, 10.221], [-3.288, -1.157, 10.202], [-6.916, -6.057, 10.252], [-9.557, -8.733, 11.776], [-4.391, -4.2, 11.738], [-7.99, -3.236, 12.015], [-5.155, -7.612, 12.263], [-6.671, -5.159, 12.585], [-5.85, -2.142, 12.553], [-3.948, -0.1, 12.767], [-8.736, -6.694, 13.118], [-3.044, -2.768, 13.934], [-0.414, -0.336, 14.007], [-6.552, -7.485, 14.52], [-4.205, -6.079, 15.016], [-5.949, -3.406, 14.878], [-2.71, -0.62, 15.376], [-8.591, -8.776, 15.873], [-7.775, -5.604, 16.055], [-3.563, -3.83, 16.288], [-0.879, -1.925, 16.807], [-5.227, -8.224, 17.001], [-3.089, -6.558, 17.615], [-5.541, -4.751, 17.991], [-4.206, -1.544, 17.692], [-9.684, -9.456, 18.281], [-7.648, -7.641, 18.837], [-2.217, -4.212, 18.722], [-6.76, -2.56, 19.256], [-2.038, -0.647, 19.695], [-4.256, -6.833, 20.088], [-6.348, -5.107, 20.689], [-4.335, -3.362, 20.752], [-5.485, -0.459, 20.805]]}, "structure_relaxed_in_r2scan": {"lattice_angstrom": [[-6.769, 0.0, 0.0], [-3.384, -9.573, 0.0], [0.667, -2.453, 33.268]], "species": ["Rh", "Sn", "Sn", "Rh", "Sn", "Sn", "Rh", "Sn", "Rh", "As", "As", "B", "As", "As", "B", "As", "As", "B", "B", "As", "B", "As", "B", "B", "As", "B", "As", "B", "As", "B", "As", "B", "As", "B", "As", "B", "As", "B", "As", "B", "As", "B", "As", "B", "As", "B", "As", "B", "As", "B", "As", "B", "As", "B", "As", "B", "As", "B", "As", "B", "As", "B", "As", "B", "As", "B", "As", "B", "As", "B", "As", "B", "As", "B", "As", "B", "As", "B", "As", "As", "As", "B", "B", "B", "B", "As", "As", "B", "B", "As", "As", "As", "B", "As", "B", "B", "As", "B", "B", "As", "B", "As", "As", "Rh", "Sn", "As", "Sn", "Rh", "Rh", "Sn", "Sn", "Sn", "Sn", "Rh", "Sn", "Sn", "Rh", "Sn", "Sn", "Rh", "Sn", "Sn", "Rh", "Sn", "Sn", "Rh", "Sn", "Sn", "Rh", "Sn", "Sn", "Rh", "Sn", "Sn"], "cartesian_positions_angstrom": [[-7.027, -5.696, -12.098], [-1.899, -0.638, -11.719], [-2.397, -4.0, -11.574], [-7.237, -8.476, -11.132], [-4.821, -6.559, -10.486], [-6.51, -1.85, -9.972], [-3.599, -1.728, -9.924], [-7.78, -6.048, -9.581], [-3.248, -4.81, -9.123], [-1.89, -2.927, -8.617], [-8.435, -8.493, -8.474], [-3.403, -0.153, -8.477], [-5.096, -8.493, -8.492], [-4.98, -3.317, -8.466], [-6.766, -0.048, -8.479], [-3.363, -6.005, -6.892], [-6.772, -6.052, -6.863], [-5.066, -7.222, -6.823], [-8.458, -7.244, -6.755], [-6.762, -1.14, -6.701], [-5.066, -2.341, -6.679], [-3.397, -1.128, -6.649], [-1.714, -2.297, -6.687], [-6.775, -4.806, -5.134], [-8.468, -8.363, -5.043], [-3.385, -4.82, -5.142], [-5.069, -8.348, -5.069], [-3.385, 0.057, -5.009], [-5.079, -3.616, -5.08], [-6.769, 0.034, -5.032], [-1.696, -3.609, -5.104], [-5.077, -2.393, -3.384], [-6.769, -5.983, -3.384], [-1.692, -2.393, -3.384], [-3.384, -5.983, -3.384], [-5.077, -7.18, -3.384], [-3.384, -1.197, -3.384], [-8.461, -7.18, -3.384], [-6.769, -1.197, -3.384], [-3.384, 0.0, -1.692], [-5.077, -3.59, -1.692], [-6.769, 0.0, -1.692], [-1.692, -3.59, -1.692], [-3.384, -4.786, -1.692], [-5.077, -8.376, -1.692], [-6.769, -4.786, -1.692], [-8.461, -8.376, -1.692], [-5.077, -7.18, 0.0], [-3.384, -1.197, 0.0], [-8.461, -7.18, 0.0], [-6.769, -1.197, 0.0], [-1.692, -2.393, 0.0], [-3.384, -5.983, 0.0], [-5.077, -2.393, 0.0], [-6.769, -5.983, 0.0], [-3.384, -4.786, 1.692], [-5.077, -8.376, 1.692], [-6.769, -4.786, 1.692], [-8.461, -8.376, 1.692], [-6.769, 0.0, 1.692], [-1.692, -3.59, 1.692], [-3.384, 0.0, 1.692], [-5.077, -3.59, 1.692], [-1.692, -2.393, 3.384], [-3.384, -5.983, 3.384], [-5.077, -2.393, 3.384], [-6.769, -5.983, 3.384], [-8.461, -7.18, 3.384], [-6.769, -1.197, 3.384], [-5.077, -7.18, 3.384], [-3.384, -1.197, 3.384], [-6.766, 0.005, 5.064], [-1.689, -3.591, 5.082], [-3.383, -0.005, 5.08], [-5.073, -3.595, 5.076], [-6.765, -4.788, 5.09], [-8.455, -8.376, 5.073], [-3.379, -4.786, 5.056], [-5.076, -8.374, 5.076], [-3.37, -5.977, 6.733], [-6.765, -1.202, 6.741], [-5.066, -7.178, 6.771], [-1.683, -2.392, 6.777], [-8.448, -7.18, 6.764], [-5.088, -2.398, 6.767], [-3.386, -1.209, 6.778], [-6.764, -5.982, 6.802], [-10.12, -9.586, 8.402], [-3.379, -4.74, 8.378], [-5.058, -8.415, 8.442], [-8.46, -8.384, 8.451], [-1.675, -3.562, 8.501], [-3.369, -0.003, 8.464], [-5.085, -3.589, 8.475], [-6.791, -4.802, 8.535], [-5.1, -7.168, 10.043], [-3.425, -5.992, 9.974], [-1.597, -2.323, 10.202], [-4.978, -2.388, 10.18], [-6.646, -1.121, 10.176], [-8.617, -7.3, 10.215], [-3.315, -1.178, 10.174], [-6.875, -6.066, 10.268], [-9.69, -8.643, 11.686], [-4.4, -4.206, 11.731], [-8.068, -3.214, 12.102], [-5.213, -7.549, 12.364], [-6.7, -5.122, 12.635], [-5.834, -2.165, 12.638], [-4.085, -0.031, 12.59], [-8.77, -6.671, 13.118], [-3.198, -2.591, 13.958], [-0.512, -0.352, 13.997], [-6.639, -7.578, 14.561], [-4.219, -6.048, 15.029], [-5.987, -3.455, 14.931], [-2.722, -0.65, 15.635], [-8.605, -8.875, 15.881], [-7.828, -5.632, 16.047], [-3.533, -3.812, 16.317], [-0.797, -1.91, 16.851], [-5.239, -8.164, 17.061], [-3.131, -6.505, 17.702], [-5.551, -4.8, 18.014], [-4.201, -1.588, 17.812], [-9.684, -9.449, 18.285], [-7.684, -7.617, 18.863], [-2.209, -4.163, 18.742], [-6.699, -2.586, 19.274], [-2.022, -0.649, 19.76], [-4.272, -6.86, 20.165], [-6.354, -5.108, 20.75], [-4.319, -3.359, 20.772], [-5.442, -0.453, 20.86]]}}], "notes_on_the_results": {"notes": ["in cell 1 the two interfaces together are rich in the semiconductor's anions, as the search could choose among a face's endings and add atoms; a real contact with fewer to draw on could have another barrier", "at hole barriers under 0.23 eV the Fermi level is inside r²SCAN's own valence band, whose holes may hold the barrier up", "the search could add or remove atoms at the chemical potentials given, as if from a reservoir, and the interface energy includes what that gained; had the two crystals been their only source, with pure elements left over, the same cells would give 1.43 J/m², or less if those elements reacted in turn"]}, "run_times": ["structure search with the learned potential PET-MAD (134 atoms): 734 s on 16 vCPUs (Intel Xeon).", "r²SCAN relaxation in our DFT code (134 atoms): 225 s on 16 vCPUs (Intel Xeon).", "r²SCAN single point in our DFT code (134 atoms): 553 s on 16 vCPUs (AMD EPYC)."]}